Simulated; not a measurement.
{"material": "amorphous SiO₂/largely crystalline HfO₂ with an oxide layer of Ac", "family": "dipole layers between amorphous silica and largely crystalline hafnia", "design": {"dopant": "Ac", "codopant": null, "share": 50}, "added_cations_1e14_per_cm2": {"Ac": 7.26}, "method": "Learned potentials made this structure. NEP89 quenched the two films, and PET-MAD relaxed them, and then, with every mass set to 25 u, melted the middle of the stack at 5000 K, held it at 3200 K for 4.5 ps, cooled it to 1400 K in 9 ps and then to 100 K, and relaxed it. r²SCAN at 500 eV (PAW, Γ point, dipole correction) then relaxed it for up to 12 steps, towards 0.12 eV/Å. Atoms tagged 0 stayed where the potentials put them, and those tagged 2 moved as one body. The undoped stacks' and crystalline oxides' values were calculated beforehand in the DFT code, with the same PAW files. A threshold shift is the vacuum step of a blank, which is the same stack with a layer of HfO₂, less this stack's.", "check_against_measurements": "This method missed its check: for six elements, differences between mean shifts were 0.32 V off, where 0.25 was allowed and predicting no change gives 0.44. That supports a large change's direction, and not its size. The other quantities are unchecked. No measured shift was compared for Ac.", "limits": "There is no silicon channel, gate metal or fixed charge, and the layer was put at the interface by hand. The potentials have no explicit long-range electrostatics. PET-MAD's energies favour large dipoles more than r²SCAN's do, so it probably exaggerates differences between layers. The slab's free faces can set its gap. The melt's height is fixed by an assumed volume for each oxide, which the added thickness mostly repeats.", "note": "This is one small glass. Its step scatters from glass to glass by 0.6 to 1.2 V, depending on the layer, so only the mean of many is a prediction. A state's shares are as the DFT code divides it among the atoms, and another division would give other shares.", "zero_of_the_shifts": "The blank only adds HfO₂ to HfO₂, which should shift nothing, yet its vacuum step lies 0.26 ± 0.05 V from that of the stack with no layer, for an unknown cause. So the zero of these shifts is unsure by about that much, and those from the blank were mostly more negative than the measured ones.", "threshold_shift_of_all_cells_V": {"mean": -0.705, "standard_error": 0.076, "cells": 128, "mean_from_the_stack_with_no_layer": -0.44}, "r2SCAN": {"vacuum_step_hafnia_less_silica_eV": -0.746, "slab_gap_eV": 4.111, "highest_filled_state_shares": {"O": 0.92, "Si": 0.07, "Hf": 0.0, "Ac": 0.01}, "lowest_empty_state_shares": {"O": 0.43, "Si": 0.0, "Hf": 0.57, "Ac": 0.0}, "threshold_shift_V": -0.862, "largest_force_left_eV_per_angstrom": 0.111, "dopants": {"Ac": {"effective_coordination_number": 6.24, "oxygen_bond_angstrom": 2.564, "share_of_its_oxygens_on_Si": 0.46, "share_of_its_oxygens_on_Hf": 0.62}}, "Si_O_Si_bridges": 40, "oxygens_on_one_Si": 15, "O_O_bonds": 0}, "structure_from_the_learned_potentials": {"cell_angstrom": [10.5, 10.5, 30.0], "elements": "O O O Si O Si O Si O O O Si Si O Si O Si O O Si O O O Si Si O O O Si Si O Si O Si O Si O Si O Si O O Si O Si O O O O Si O O O O O O O O O O Si O Si O Si O O O O O Si O Hf Hf O Hf O O O O O O Hf O Hf Hf O Hf O Hf O O O O O Hf Hf Hf O O Hf O Hf O O O O Hf Hf O O O Hf O O O Hf O O Hf O O O Hf O O O O O O Hf O Hf O O O Hf O O Hf O O Hf O Ac O Ac O O O O O O Ac O Ac Ac O Ac Ac Ac O O O", "tags": "11101001101000111110100100000011100101010110010010110101001111001000111022211212212212111122111211121212112121212212112221222121211121221212122111111111111111111111", "positions_angstrom": [[2.796, 5.784, 10.047], [4.222, 2.494, 12.646], [2.258, 9.444, 10.174], [3.048, 6.274, 8.563], [4.724, 6.175, 18.803], [3.704, 4.766, 6.098], [3.866, 1.414, 7.608], [5.06, 2.581, 14.13], [1.32, 7.162, 11.533], [5.513, 8.206, 5.483], [7.154, 5.174, 12.263], [8.765, 9.824, 6.416], [5.03, 0.634, 8.425], [2.208, 0.648, 5.659], [2.605, 1.597, 15.18], [6.157, 8.558, 10.086], [5.62, 7.965, 8.779], [8.662, 3.786, 14.237], [8.637, 1.476, 9.886], [8.962, 6.721, 6.607], [3.086, 4.902, 12.278], [8.94, 5.704, 7.886], [10.147, 10.12, 5.571], [2.796, 6.399, 11.555], [7.987, 1.631, 8.402], [7.657, 6.452, 5.636], [0.04, 3.918, 9.044], [5.44, 9.821, 7.533], [5.764, 9.775, 5.926], [8.961, 4.293, 8.683], [9.335, 4.916, 16.951], [7.419, 4.694, 13.814], [0.945, 1.303, 9.424], [3.611, 1.467, 6.008], [2.461, 5.691, 5.495], [6.042, 6.205, 17.83], [8.666, 0.412, 7.605], [8.844, 1.852, 11.459], [1.766, 6.825, 7.741], [1.034, 10.181, 9.248], [6.324, 6.992, 7.68], [7.82, 4.452, 9.852], [3.738, 3.587, 11.489], [6.371, 1.542, 8.475], [6.106, 6.777, 6.075], [1.295, 9.561, 12.579], [8.414, 3.063, 7.753], [5.112, 5.533, 5.672], [2.439, 6.032, 14.45], [1.471, 6.856, 6.132], [7.441, 6.048, 14.698], [10.433, 9.301, 10.151], [4.819, 0.511, 5.331], [7.457, 2.707, 11.75], [8.879, 8.308, 7.012], [5.21, 3.971, 10.8], [3.632, 4.993, 7.718], [3.628, 3.132, 5.685], [3.889, 7.425, 12.109], [10.299, 2.78, 11.394], [1.087, 8.771, 11.226], [5.914, 3.995, 14.137], [1.202, 9.896, 6.078], [1.726, 8.403, 5.598], [6.853, 4.068, 11.098], [1.096, 9.805, 7.682], [4.09, 7.516, 8.761], [7.354, 10.024, 5.599], [4.56, 0.375, 9.912], [2.395, 3.082, 10.627], [0.82, 2.802, 10.083], [10.402, 6.494, 5.865], [4.02, 9.432, 24.235], [9.277, 9.427, 24.247], [5.167, 0.679, 24.669], [2.846, 9.572, 20.529], [3.754, 0.895, 19.982], [0.241, 2.427, 22.85], [7.257, 10.183, 18.63], [5.492, 5.931, 22.85], [5.163, 4.182, 24.664], [3.474, 7.493, 16.487], [4.016, 5.928, 24.234], [8.023, 2.427, 22.664], [7.984, 9.71, 20.487], [1.358, 0.679, 23.132], [9.864, 5.959, 19.758], [0.329, 4.606, 18.352], [3.652, 4.16, 20.322], [8.024, 5.976, 20.45], [0.244, 9.429, 22.852], [8.018, 5.931, 22.663], [4.771, 10.166, 17.492], [7.709, 4.086, 20.994], [10.497, 7.218, 17.372], [1.353, 7.678, 23.128], [5.57, 0.735, 19.077], [3.444, 9.53, 16.082], [1.515, 4.817, 16.67], [2.727, 0.684, 24.608], [8.823, 6.848, 16.064], [10.42, 7.673, 24.662], [2.468, 2.54, 20.525], [5.162, 7.679, 24.666], [9.212, 0.928, 20.507], [5.787, 2.421, 18.145], [7.981, 0.679, 24.626], [3.367, 6.272, 20.411], [4.017, 2.428, 24.237], [6.474, 0.532, 20.963], [2.766, 5.926, 22.645], [9.497, 3.072, 18.895], [1.354, 4.177, 23.13], [2.772, 9.44, 22.647], [1.925, 5.962, 19.041], [5.498, 9.432, 22.855], [9.336, 2.82, 20.946], [6.797, 7.438, 17.054], [2.723, 4.18, 24.603], [9.275, 2.425, 24.247], [0.238, 5.926, 22.847], [4.155, 8.114, 20.519], [7.978, 7.68, 24.62], [6.608, 4.18, 23.146], [10.42, 4.176, 24.664], [9.064, 1.078, 16.495], [2.77, 2.427, 22.646], [1.793, 9.252, 18.832], [2.724, 7.681, 24.598], [1.214, 2.13, 14.566], [0.532, 7.674, 19.279], [1.47, 0.724, 21.019], [9.272, 5.925, 24.246], [0.795, 3.752, 20.984], [7.977, 4.178, 24.62], [8.027, 9.437, 22.664], [1.572, 6.952, 15.989], [10.424, 0.676, 24.667], [9.598, 8.967, 19.525], [6.612, 0.68, 23.15], [1.642, 7.707, 21.018], [5.497, 2.429, 22.856], [6.607, 7.68, 23.147], [1.493, 8.967, 15.646], [3.73, 3.991, 17.682], [3.243, 0.359, 14.352], [10.342, 10.371, 14.357], [9.058, 0.75, 12.561], [7.206, 5.493, 18.711], [5.596, 5.147, 16.645], [2.387, 0.96, 16.65], [6.002, 1.411, 14.618], [10.335, 6.487, 14.811], [4.19, 9.863, 11.949], [4.952, 8.951, 14.781], [0.636, 4.4, 14.034], [0.147, 0.682, 18.318], [1.658, 2.865, 18.673], [7.808, 3.148, 16.886], [6.874, 9.95, 16.118], [4.786, 6.573, 14.591], [3.763, 2.836, 15.185], [8.767, 8.733, 15.408], [7.203, 7.76, 20.916]]}, "structure_after_r2SCAN": {"cell_angstrom": [10.5, 10.5, 30.0], "elements": "O O O Si O Si O Si O O O Si Si O Si O Si O O Si O O O Si Si O O O Si Si O Si O Si O Si O Si O Si O O Si O Si O O O O Si O O O O O O O O O O Si O Si O Si O O O O O Si O Hf Hf O Hf O O O O O O Hf O Hf Hf O Hf O Hf O O O O O Hf Hf Hf O O Hf O Hf O O O O Hf Hf O O O Hf O O O Hf O O Hf O O O Hf O O O O O O Hf O Hf O O O Hf O O Hf O O Hf O Ac O Ac O O O O O O Ac O Ac Ac O Ac Ac Ac O O O", "tags": "11101001101000111110100100000011100101010110010010110101001111001000111022211212212212111122111211121212112121212212112221222121211121221212122111111111111111111111", "positions_angstrom": [[2.729, 5.815, 10.039], [4.067, 2.599, 12.523], [2.113, 9.459, 10.178], [3.048, 6.274, 8.563], [4.256, 6.535, 18.605], [3.704, 4.766, 6.098], [3.866, 1.414, 7.608], [4.71, 2.888, 14.047], [1.098, 7.142, 11.402], [5.513, 8.206, 5.483], [6.857, 5.335, 12.011], [8.765, 9.824, 6.416], [5.03, 0.634, 8.425], [2.208, 0.648, 5.659], [2.16, 1.957, 15.02], [6.306, 8.509, 10.054], [5.639, 7.917, 8.827], [8.265, 4.063, 14.028], [8.606, 1.496, 9.867], [8.962, 6.721, 6.607], [2.985, 4.99, 12.248], [8.94, 5.704, 7.886], [10.147, 10.12, 5.571], [2.62, 6.481, 11.544], [7.987, 1.631, 8.402], [7.657, 6.452, 5.636], [0.04, 3.918, 9.044], [5.44, 9.821, 7.533], [5.764, 9.775, 5.926], [8.961, 4.293, 8.683], [8.841, 5.226, 16.662], [7.04, 4.974, 13.589], [0.847, 1.302, 9.439], [3.611, 1.467, 6.008], [2.461, 5.691, 5.495], [5.547, 6.575, 17.59], [8.666, 0.412, 7.605], [8.637, 1.939, 11.418], [1.766, 6.825, 7.741], [0.93, 10.185, 9.24], [6.324, 6.992, 7.68], [7.758, 4.486, 9.769], [3.591, 3.709, 11.382], [6.371, 1.542, 8.475], [6.106, 6.777, 6.075], [1.048, 9.563, 12.531], [8.414, 3.063, 7.753], [5.112, 5.533, 5.672], [2.024, 6.425, 14.128], [1.471, 6.856, 6.132], [7.043, 6.363, 14.41], [10.284, 9.304, 10.063], [4.819, 0.511, 5.331], [7.244, 2.797, 11.608], [8.879, 8.308, 7.012], [5.029, 4.028, 10.605], [3.632, 4.993, 7.718], [3.628, 3.132, 5.685], [3.662, 7.592, 12.012], [10.131, 2.816, 11.381], [0.896, 8.765, 11.179], [5.534, 4.309, 13.952], [1.202, 9.896, 6.078], [1.726, 8.403, 5.598], [6.665, 4.146, 10.924], [1.096, 9.805, 7.682], [4.09, 7.516, 8.761], [7.354, 10.024, 5.599], [4.518, 0.352, 9.887], [2.249, 3.129, 10.6], [0.702, 2.793, 10.101], [10.402, 6.494, 5.865], [3.417, 9.879, 23.994], [8.674, 9.874, 24.006], [4.564, 1.126, 24.428], [2.277, 9.988, 20.293], [3.188, 1.317, 19.782], [-0.362, 2.874, 22.61], [6.714, 10.596, 18.447], [4.89, 6.378, 22.609], [4.56, 4.629, 24.423], [3.058, 7.796, 16.273], [3.413, 6.376, 23.993], [7.42, 2.874, 22.423], [7.455, 10.137, 20.257], [0.755, 1.126, 22.892], [9.359, 6.365, 19.561], [-0.201, 5.058, 18.069], [3.122, 4.58, 20.154], [7.516, 6.437, 20.218], [-0.359, 9.876, 22.611], [7.415, 6.378, 22.422], [4.258, 10.474, 17.354], [7.169, 4.552, 20.749], [10.058, 7.417, 17.166], [0.75, 8.125, 22.888], [5.003, 1.116, 18.88], [3.0, 9.847, 15.923], [1.059, 5.187, 16.402], [2.124, 1.131, 24.367], [8.408, 7.136, 15.796], [9.817, 8.12, 24.421], [1.914, 2.978, 20.297], [4.56, 8.126, 24.425], [8.649, 1.356, 20.322], [5.246, 2.781, 17.948], [7.378, 1.126, 24.385], [2.842, 6.676, 20.161], [3.415, 2.876, 23.996], [5.916, 0.954, 20.76], [2.163, 6.372, 22.404], [8.986, 3.495, 18.676], [0.751, 4.624, 22.889], [2.169, 9.887, 22.406], [1.429, 6.383, 18.807], [4.895, 9.879, 22.614], [8.772, 3.26, 20.685], [6.199, 7.778, 16.693], [2.12, 4.627, 24.362], [8.672, 2.872, 24.006], [-0.365, 6.373, 22.606], [3.592, 8.544, 20.284], [7.375, 8.127, 24.379], [6.005, 4.627, 22.905], [9.817, 4.623, 24.424], [8.612, 1.372, 16.313], [2.168, 2.874, 22.405], [1.266, 9.648, 18.597], [2.121, 8.128, 24.357], [0.781, 2.483, 14.398], [0.002, 8.078, 19.03], [0.893, 1.161, 20.782], [8.669, 6.372, 24.005], [0.248, 4.184, 20.779], [7.374, 4.625, 24.379], [7.424, 9.884, 22.423], [1.172, 7.24, 15.732], [9.821, 1.123, 24.426], [9.051, 9.354, 19.281], [6.01, 1.127, 22.908], [1.057, 8.15, 20.791], [4.894, 2.876, 22.615], [6.005, 8.127, 22.906], [1.058, 9.274, 15.606], [3.244, 4.35, 17.487], [2.738, 0.69, 14.198], [10.019, 10.609, 14.279], [8.682, 0.804, 12.485], [6.793, 6.018, 18.455], [5.171, 5.42, 16.473], [1.955, 1.346, 16.498], [5.66, 1.82, 14.715], [9.916, 6.849, 14.566], [3.806, 10.128, 12.059], [4.483, 9.338, 14.545], [0.221, 4.721, 13.786], [-0.328, 1.117, 18.136], [1.132, 3.316, 18.46], [7.291, 3.434, 16.595], [6.481, 10.248, 15.996], [4.458, 6.904, 14.444], [3.339, 3.171, 14.974], [8.375, 9.035, 15.28], [6.655, 8.202, 20.703]]}, "run_times": ["melt and quench of 2 cells with the learned potential PET-MAD, 64 runs (164 atoms): 2,915 to 5,634 s each on 4 vCPUs (AMD EPYC, Intel Xeon).", "r²SCAN relaxation, 128 runs (164 atoms): 361 to 2,056 s each on 16 vCPUs (AMD EPYC, Intel Xeon).", "HSE06 single point, 4 runs (164 atoms): 862 to 1,192 s each on 16 vCPUs (AMD EPYC)."]}